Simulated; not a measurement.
{"formula": "Mn2Ge", "space_group": "P6_3/mmc", "property": "magnetic moments under pressure", "method": {"name": "r²SCAN, from cells of slightly less and more volume with the shape and atoms relaxed, at 0 K", "program": "dft", "known_error": "In our tests of r²SCAN on three strongly magnetic metals, the net moment's fall with pressure was within 12% of the measured one in two of them, but three times too small in YFe₂, and in 29 crystals whose d ln m/d ln V was 1 or more, another meta-GGA found no magnetic order in half, and typically differed by a factor of two in the rest."}, "notes": ["r²SCAN can give V, Cr or Mn moments that are too large, or that the real metal lacks, and may then make it far too soft. In one test, on ten metals in which a third or more of the atoms were of those elements and had at least 1 μB, three bulk moduli were 24 to 43% below the measured ones, and the rest within 18%.", "The remaining notes are on the crystal's structure and ground state.", "A real form can lie above another if it is made at high pressure or temperature. DFT can also misrank two forms, as r²SCAN puts rutile above anatase, and hcp Co above bcc.", "A non-collinear magnetic order, of which none was calculated, may be lower.", "r²SCAN can give a metal moments that are too large, or that the real one lacks, and can choose the wrong order.", "r²SCAN's large moments on Mn made several metals' volumes over 5% too large in our tests."], "caution": "The crystal's structure or ground state is in some doubt; see the notes after the results.", "values": {"log_moment_slope_with_log_volume": 0.73, "hydrostatic_bulk_modulus_GPa": 84.4}, "structure": {"cell": {"a": 4.325, "c": 5.344}, "sites": [["Mn", "2a", 0, 0, 0], ["Mn", "2c", "1/3", "2/3", 0.25], ["Ge", "2d", "1/3", "2/3", 0.75]], "relaxed_in": "r²SCAN", "starting_structure": "a calculated one from the Materials Project"}, "ground_state": {"method": "r²SCAN", "program": "dft", "energy_above_hull_meV_per_atom": 29, "magnetic_order": "antiferromagnetic"}, "notes_on_the_results": {"notes": ["With 2% less and more volume (steps of 0.02 in ln V), and the shape and atoms relaxed, in the same magnetic order, the pressure changes by +1.77 and −1.61 GPa, which is a bulk modulus of 84.4 GPa. Each 1% of volume changes a by 0.30%, as a mean over directions in its plane, and c by 0.40%.", "The integral of the spin density's size, which is 2.55 μB per atom, changes by −1.49% when squeezed and by +1.44% when stretched, so d ln m/d ln V is 0.73.", "The remaining notes are on the crystal's structure and ground state.", "Another structure of this formula, one built by analogy with a form of Ni₂Ge, in space group Pnma, lies 15 meV per atom below the crystal.", "In its magnetic order, a distortion strains the crystal by up to 0.7% and shifts atoms by up to 0.04 Å, which is averaged out in the structure that is given."]}, "run_times": {"this_property": ["r²SCAN relaxation in a fixed cell, 8 runs (12 atoms, 504 k-points, spin-polarised): from 54 s (1 step) to 3.9 min (4 steps) on 16 vCPUs, summing to 18 min."]}}